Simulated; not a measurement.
{"formula": "Ga2Al2Sn", "space_group": "P4/mbm", "property": "orbital make-up of the electronic states", "method": {"name": "r²SCAN, with Löwdin's projections of the states", "program": "our DFT code", "known_error": "In our tests on 61 crystals, our DFT code and VASP agreed within 0.05 eV on a centre and 1 point on a share nine times in ten, but another choice of orbitals often changes a share by 10 to 60% of itself, and typically moves a centre by 0.1 eV, or by 0.3 for an early metal's d and 0.7 for a metal's p."}, "notes": ["Our DFT code projects the states on free atoms' orbitals, made orthogonal by Löwdin's method, and our own script averages over energy, so counts and shares are approximate.", "A shell's centre is the mean energy of the middle 80% of its filled states, over all its element's atoms, and its marks are the means around their 10% and 90% points. Its count includes its share of the bonds, so a formally empty shell has one too.", "Energies are from the Fermi level, and states are counted down to −17 eV. A shell may have gaps between its marks, so its centre is a mean and needn't be a level. Weight in a distant band can pull a mark far out, and the centre too.", "Densities of states are of both spins, and are converged to about 5%, except beside narrow peaks and in dips. Those at the Fermi level are averaged over about 0.1 eV, so beside a steep edge they take in its tail.", "The rest of the states lies in shells that aren't named, such as most elements' outer s, or in no orbital, as between the atoms.", "These states are calculated without spin–orbit coupling, which would split Sn 5p.", "The remaining notes are on the crystal's structure and ground state.", "r²SCAN puts grey tin, the reference for Sn, about 0.1 eV per atom too far below white tin, the metal (against the real difference in Mehl et al., arXiv:2010.07168). So a metal's formation energy can be about 0.1 eV too high for each Sn atom, as our fit to measured intermetallics also finds, with a wide scatter. That changes its energy above the hull only where elemental Sn is a competing phase."], "structure": {"cell": {"a": 8.053, "c": 2.947}, "sites": [["Ga", "4g", 0.1635, 0.6635, 0], ["Al", "4h", 0.3694, 0.8694, 0.5], ["Sn", "2a", 0, 0, 0]], "relaxed_in": "r²SCAN", "starting_structure": "a calculated one from the Alexandria database"}, "values": {"filled_shells": {"Ga 4s": {"electrons_per_atom": 1.2, "centre_eV": -5.91, "lower_mark_eV": -10.2, "upper_mark_eV": -1.4}, "Ga 4p": {"electrons_per_atom": 2.1, "centre_eV": -4.1, "lower_mark_eV": -9.0, "upper_mark_eV": -0.8}, "Al 3p": {"electrons_per_atom": 1.8, "centre_eV": -4.8, "lower_mark_eV": -9.7, "upper_mark_eV": -0.9}, "Sn 5s": {"electrons_per_atom": 1.5, "centre_eV": -6.54, "lower_mark_eV": -10.5, "upper_mark_eV": -1.8}, "Sn 5p": {"electrons_per_atom": 2.2, "centre_eV": -3.62, "lower_mark_eV": -8.6, "upper_mark_eV": -0.7}}, "states_at_the_fermi_level_per_eV_per_atom": 0.35, "mean_states_per_eV_per_atom_in_ranges_from_the_fermi_level": {"−1.5 to 0 eV": 0.38, "−0.3 to 0 eV": 0.36, "0 to 0.3 eV": 0.41, "0 to 1.5 eV": 0.41}, "shares_at_the_fermi_level_percent": {"Ga 4p": 25, "Al 3p": 23, "Sn 5p": 20, "Ga 4s": 10, "Sn 5s": 4, "the rest": 18}, "states_at_the_fermi_level_per_eV_per_atom_of_its_element": {"Ga 4s": 0.088, "Ga 4p": 0.22, "Al 3p": 0.2, "Sn 5s": 0.063, "Sn 5p": 0.35}}, "ground_state": {"method": "r²SCAN", "program": "our DFT code", "energy_above_hull_meV_per_atom": 164, "magnetic_order": "none"}, "notes_on_the_results": {"notes": ["Within 1.5 eV of the Fermi level the density of states, per eV and atom and averaged over about 0.1 eV, is highest (0.48) at +0.45 eV. Within 1.5 eV of the Fermi level it is lowest (0.31) at −0.85 eV."]}, "run_times": {"this_property": ["Our DFT code, r²SCAN single point with density of states (10 atoms, 300 k-points, 1,408-point k-mesh for the density of states): 16 s on 16 vCPUs (Intel Xeon)."]}}